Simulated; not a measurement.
{"formula": "Ta6Fe5Ru", "space_group": "Cmmm", "property": "orbital make-up of the electronic states", "method": {"name": "r²SCAN, with Löwdin's projections of the states", "program": "our DFT code", "known_error": "In our tests on 61 crystals, our DFT code and VASP agreed within 0.05 eV on a centre and 1 point on a share nine times in ten, but another choice of orbitals often changes a share by 10 to 60% of itself, and typically moves a centre by 0.1 eV, or by 0.3 for an early metal's d and 0.7 for a metal's p."}, "notes": ["Our DFT code projects the states on free atoms' orbitals, made orthogonal by Löwdin's method, and our own script averages over energy, so counts and shares are approximate.", "A shell's centre is the mean energy of the middle 80% of its filled states, over all its element's atoms, and its marks are the means around their 10% and 90% points. Its count includes its share of the bonds, so a formally empty shell has one too.", "Energies are from the Fermi level, and states are counted down to −12 eV, or −17 for Ta 5d. A shell may have gaps between its marks, so its centre is a mean and needn't be a level. Weight in a distant band can pull a mark far out, and the centre too.", "Densities of states are of both spins, and are converged to about 5%, except beside narrow peaks and in dips. Those at the Fermi level are averaged over about 0.1 eV, so beside a steep edge they take in its tail.", "The rest of the states lies in shells that aren't named, such as most elements' outer s, or in no orbital, as between the atoms. Most metals' empty p shells aren't projected on, so their neighbours' counts and shares take in part of that weight.", "These states are calculated without spin–orbit coupling, which would split Ta 5d.", "The remaining notes are on the crystal's structure and ground state.", "r²SCAN puts the magnetic metals Cr, Fe and Co too low in energy beside many of their compounds, so one that has been made can seem unstable, most of all where that element is among its competing phases.", "r²SCAN can give a metal moments that are too large, or that the real one lacks, and can choose the wrong order."], "structure": {"cell": {"a": 4.36, "b": 13.092, "c": 6.155}, "sites": [["Ta", "4k", 0, 0, 0.2446], ["Ta", "8n", 0, 0.3309, 0.2483], ["Fe", "2b", 0.5, 0, 0], ["Fe", "4i", 0, 0.1662, 0], ["Fe", "4j", 0, 0.1656, 0.5], ["Ru", "2c", 0.5, 0, 0.5]], "relaxed_in": "r²SCAN", "starting_structure": "a calculated one from the Alexandria database"}, "values": {"filled_shells": {"Ta 5d": {"electrons_per_atom": 4.0, "centre_eV": -2.86, "lower_mark_eV": -4.9, "upper_mark_eV": -0.8}, "Fe 3d": {"electrons_per_atom": 6.8, "centre_eV": -2.19, "lower_mark_eV": -4.0, "upper_mark_eV": -0.7}, "Ru 4d": {"electrons_per_atom": 7.3, "centre_eV": -3.53, "lower_mark_eV": -5.1, "upper_mark_eV": -1.6}}, "states_at_the_fermi_level_per_eV_per_atom": 0.63, "mean_states_per_eV_per_atom_in_ranges_from_the_fermi_level": {"−1.5 to 0 eV": 0.95, "−0.3 to 0 eV": 0.62, "0 to 0.3 eV": 0.66, "0 to 1.5 eV": 0.79}, "shares_at_the_fermi_level_percent": {"Ta 5d": 49, "Fe 3d": 33, "Ru 4d": 4, "the rest": 15}, "states_at_the_fermi_level_per_eV_per_atom_of_its_element": {"Ta 5d": 0.62, "Fe 3d": 0.5, "Ru 4d": 0.27}}, "ground_state": {"method": "r²SCAN", "program": "our DFT code", "energy_above_hull_meV_per_atom": 46, "magnetic_order": "ferromagnetic"}, "notes_on_the_results": {"notes": ["Within 1.5 eV of the Fermi level the density of states, per eV and atom and averaged over about 0.1 eV, is highest (1.28) at −1.15 eV. Within 1.5 eV of the Fermi level it is lowest (0.58) at +0.65 eV."]}, "run_times": {"this_property": ["Our DFT code, r²SCAN single point with density of states (12 atoms, 486 k-points, 2,816-point k-mesh for the density of states, spin-polarised): 87 s on 16 vCPUs (AMD EPYC)."]}}